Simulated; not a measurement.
{"formula": "Na4Mn3TaS8", "space_group": "R-3m", "property": "orbital make-up of the electronic states", "method": {"name": "r²SCAN, with Löwdin's projections of the states", "program": "our DFT code", "known_error": "In our tests on 61 crystals, our DFT code and VASP agreed within 0.05 eV on a centre and 1 point on a share nine times in ten, but another choice of orbitals often changes a share by 10 to 60% of itself, and typically moves a centre by 0.1 eV, or by 0.3 for an early metal's d and 0.7 for a metal's p."}, "notes": ["Our DFT code projects the states on free atoms' orbitals, made orthogonal by Löwdin's method, and our own script averages over energy, so counts and shares are approximate.", "A shell's centre is the mean energy of the middle 80% of its filled states, over all its element's atoms, and its marks are the means around their 10% and 90% points. Its count includes its share of the bonds, so a formally empty shell has one too.", "Energies are from the Fermi level, and states are counted down to −12 eV, or −17 for Ta 5d and S 3p. A shell may have gaps between its marks, so its centre is a mean and needn't be a level. Weight in a distant band can pull a mark far out, and the centre too.", "Densities of states are of both spins, and are converged to about 5%, except beside narrow peaks and in dips. Those at the Fermi level are averaged over about 0.1 eV, so beside a steep edge they take in its tail.", "The rest of the states lies in shells that aren't named, such as most elements' outer s, or in no orbital, as between the atoms. Most metals' empty p shells aren't projected on, so their neighbours' counts and shares take in part of that weight.", "These states are calculated without spin–orbit coupling, which would split Ta 5d.", "The remaining notes are on the crystal's structure and ground state.", "Without a U, r²SCAN can turn an insulating sulfide or selenide with moments into a metal, as r²SCAN did GaV₄S₈ in our tests, though most such metals had no gap in HSE06 either.", "r²SCAN can give a metal moments that are too large, or that the real one lacks, and can choose the wrong order."], "caution": "The crystal's structure or ground state is in some doubt; see the notes after the results.", "structure": {"cell": {"a": 7.385, "c": 19.463}, "sites": [["Na", "3a", 0, 0, 0], ["Na", "9e", 0.5, 0, 0], ["Mn", "9d", 0.5, 0, 0.5], ["Ta", "3b", 0, 0, 0.5], ["S", "6c", 0, 0, 0.2317], ["S", "18h", 0.1596, 0.8404, 0.5716]], "relaxed_in": "r²SCAN", "starting_structure": "a calculated one from the Alexandria database"}, "values": {"filled_shells": {"Mn 3d": {"electrons_per_atom": 5.2, "centre_eV": -3.08, "lower_mark_eV": -4.5, "upper_mark_eV": -1.1}, "Ta 5d": {"electrons_per_atom": 3.4, "centre_eV": null, "lower_mark_eV": null, "upper_mark_eV": -1.5}, "S 3p": {"electrons_per_atom": 5.0, "centre_eV": -3.14, "lower_mark_eV": -4.9, "upper_mark_eV": -1.2}}, "states_at_the_fermi_level_per_eV_per_atom": 0.33, "mean_states_per_eV_per_atom_in_ranges_from_the_fermi_level": {"−1.5 to 0 eV": 0.31, "−0.3 to 0 eV": 0.41, "0 to 0.3 eV": 0.2, "0 to 1.5 eV": 0.27}, "shares_at_the_fermi_level_percent": {"S 3p": 61, "Mn 3d": 30, "Ta 5d": 5, "the rest": 4}, "states_at_the_fermi_level_per_eV_per_atom_of_its_element": {"Mn 3d": 0.54, "Ta 5d": 0.27, "S 3p": 0.4}}, "ground_state": {"method": "r²SCAN", "program": "our DFT code", "energy_above_hull_meV_per_atom": 29, "magnetic_order": "ferrimagnetic", "kind_of_order_is_decided_in_this_method": false}, "notes_on_the_results": {"notes": ["Part of Ta 5d lies far down, among the s bands, which pull its lower mark down to −10.8 eV, and can pull its centre too, which comes out at −4.51 eV, so neither is given as a value.", "Within 1.5 eV of the Fermi level the density of states, per eV and atom and averaged over about 0.1 eV, is highest (0.74) at +1.35 eV. Unaveraged, it is under 0.002, as in a gap or a very light band, from about +0.43 to +0.68 eV.", "The remaining notes are on the crystal's structure and ground state.", "The magnetic order is undecided, since the lowest states are too close to rank with confidence."]}, "run_times": {"this_property": ["Our DFT code, r²SCAN single point with density of states (16 atoms, 6×6×6 k-mesh, 11×11×11 k-mesh for the density of states, spin-polarised): 3.7 min on 16 vCPUs (Intel Xeon)."]}}